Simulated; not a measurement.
{"formula": "Pd3VTe4", "space_group": "R3m", "property": "orbital make-up of the electronic states", "method": {"name": "r²SCAN+rVV10, with Löwdin's projections of the states", "program": "our DFT code", "known_error": "In our tests on 61 crystals, our DFT code and VASP agreed within 0.05 eV on a centre and 1 point on a share nine times in ten, but another choice of orbitals often changes a share by 10 to 60% of itself, and typically moves a centre by 0.1 eV, or by 0.3 for an early metal's d and 0.7 for a metal's p."}, "notes": ["Our DFT code projects the states on free atoms' orbitals, made orthogonal by Löwdin's method, and our own script averages over energy, so counts and shares are approximate.", "A shell's centre is the mean energy of the middle 80% of its filled states, over all its element's atoms, and its marks are the means around their 10% and 90% points. Its count includes its share of the bonds, so a formally empty shell has one too.", "Energies are from the Fermi level, and states are counted down to −12 eV, or −17 for V 3d, Te 5s and Te 5p. A shell may have gaps between its marks, so its centre is a mean and needn't be a level. Weight in a distant band can pull a mark far out, and the centre too.", "Densities of states are of both spins, and are converged to about 5%, except beside narrow peaks and in dips. Those at the Fermi level are averaged over about 0.1 eV, so beside a steep edge they take in its tail.", "The rest of the states lies in shells that aren't named, such as most elements' outer s, or in no orbital, as between the atoms. Most metals' empty p shells aren't projected on, so their neighbours' counts and shares take in part of that weight.", "These states are calculated without spin–orbit coupling, which would split Te 5p."], "values": {"filled_shells": {"Pd 4d": {"electrons_per_atom": 9.3, "centre_eV": -3.18, "lower_mark_eV": -4.8, "upper_mark_eV": -1.3}, "V 3d": {"electrons_per_atom": 4.0, "centre_eV": -1.67, "lower_mark_eV": -4.6, "upper_mark_eV": -0.4}, "Te 5s": {"electrons_per_atom": 1.8, "centre_eV": -11.74, "lower_mark_eV": -12.4, "upper_mark_eV": -6.8}, "Te 5p": {"electrons_per_atom": 4.2, "centre_eV": -3.43, "lower_mark_eV": -5.2, "upper_mark_eV": -0.9}}, "states_at_the_fermi_level_per_eV_per_atom": 0.43, "mean_states_per_eV_per_atom_in_ranges_from_the_fermi_level": {"−1.5 to 0 eV": 0.79, "−0.3 to 0 eV": 0.6, "0 to 0.3 eV": 0.46, "0 to 1.5 eV": 0.58}, "shares_at_the_fermi_level_percent": {"Te 5p": 46, "Pd 4d": 29, "V 3d": 20, "Te 5s": 1, "the rest": 5}, "states_at_the_fermi_level_per_eV_per_atom_of_its_element": {"Pd 4d": 0.33, "V 3d": 0.69, "Te 5s": 0.007, "Te 5p": 0.39}}, "structure": {"cell": {"a": 7.933, "c": 11.665}, "sites": [["Pd", "9b", 0.1528, 0.8472, 0], ["V", "3a", 0, 0, 0.186], ["Te", "3a", 0, 0, 0.4065], ["Te", "9b", 0.1573, 0.8427, 0.7762]], "relaxed_in": "r²SCAN+rVV10", "starting_structure": "a calculated one from the Alexandria database"}, "ground_state": {"method": "r²SCAN+rVV10", "program": "our DFT code", "energy_above_hull_meV_per_atom": 138, "magnetic_order": "none"}, "notes_on_the_results": {"notes": ["Within 1.5 eV of the Fermi level the density of states, per eV and atom and averaged over about 0.1 eV, is highest (1.47) at +1.45 eV. Within 1.5 eV of the Fermi level it is lowest (0.036) at +0.90 eV."]}, "run_times": {"this_property": ["Our DFT code, r²SCAN+rVV10 single point with density of states (8 atoms, 6×6×6 k-mesh, 11×11×11 k-mesh for the density of states): 31 s on 16 vCPUs (AMD EPYC)."]}}